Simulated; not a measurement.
{"formula": "Na3Cr3SnSe8", "space_group": "R-3m", "property": "magnetic ordering temperature, exchange couplings and magnons", "method": {"name": "r²SCAN fit to collinear orders' energies, with a classical Monte Carlo", "program": "The DFT code and UppASD 6.0.2", "known_error": "On insulators in our tests, it came within a quarter of the measured ordering temperature for 8 of 17, and was mostly too high."}, "notes": ["These values belong to the calculated collinear order, which may well not be the real one, and another order would have others.", "The couplings are from the energies of collinear orders, with the relaxed crystal held. 11 runs were made, in cells of up to 30 atoms. The k-meshes have 32 to 64 points.", "The model leaves out anisotropy, which can hold a collinear order against a small gain.", "The Curie–Weiss temperature is much rougher than an ordering temperature, and can have the wrong sign where couplings compete.", "A coupling's neighbours are the number of such pairs that an atom of its first site has, on average.", "With the same couplings, quantum spins S would have mean-field and Curie–Weiss temperatures (S + 1)/S times as large as these classical ones.", "For Cr, Mn, Fe and Ni, r²SCAN's couplings are about 1.2 to 2.2 times too strong (judging by Alaei et al., arXiv:2504.15764). Classical spins order too low, which partly hides that in the temperature.", "The values leave out spin–orbit coupling.", "The remaining notes are on the crystal's structure and ground state.", "The ground state's two gaps alone don't show whether spin–orbit coupling has inverted the bands.", "r²SCAN can choose the wrong magnetic order, or give one to a crystal that really has none."], "caution": "Some of these results are doubtful; see the notes after them.", "values": {"curie_temperature_K": null, "mean_field_temperature_K": null, "curie_weiss_temperature_K": 101, "model_keeps_the_order": false, "magnon_bandwidth_meV": null, "mean_spins_with_what_they_induce_μB": {"Cr": 3.0}, "chief_couplings": [{"pair": "Cr–Cr", "distance_Å": 3.77, "neighbours": 4, "J_meV": 12.0}, {"pair": "Cr–Cr", "distance_Å": 6.53, "neighbours": 4, "J_meV": -3.0}, {"pair": "Cr–Cr", "distance_Å": 7.53, "neighbours": 4, "J_meV": -1.7}, {"pair": "Cr–Cr", "distance_Å": 7.53, "neighbours": 2, "J_meV": -1.6}]}, "structure": {"cell": {"a": 7.535, "c": 20.605}, "sites": [["Na", "9d", 0.5, 0, 0.5], ["Cr", "9e", 0.5, 0, 0], ["Sn", "3a", 0, 0, 0], ["Se", "6c", 0, 0, 0.2664], ["Se", "18h", 0.1591, 0.8409, 0.5967]], "relaxed_in": "r²SCAN", "starting_structure": "a calculated one from the Alexandria database"}, "ground_state": {"method": "r²SCAN", "program": "dft", "energy_above_hull_meV_per_atom": 2, "magnetic_order": "ferromagnetic", "kind_of_order_is_decided_in_this_method": false}, "notes_on_the_results": {"notes": ["They are fitted to E = −Σ J e·e over pairs of unit vectors, so a positive J favours parallel spins. There are 5 couplings, out to 7.5 Å, which take in those of longer bonds. Of the couplings, 1 is too small to tell from none, and taken as none. The fit misses the energies by 0.33 meV per spin, where those energies span 25 meV per spin. So large a misfit could hide weak couplings that matter, so the results are rough.", "All of one atom's couplings add up to: Cr +26.2 meV.", "Cooled in UppASD, the model ends in a spiral or canted state, 3.2 meV per spin below this order. That gain is 19.7% of the cooled state's energy. In that state the Cr–Cr pairs at 3.77 Å that are parallel in this order have a mean cosine of +0.53, and the Cr–Cr pairs at 6.53 Å that are parallel in this order have a mean cosine of −0.38.", "In a classical Monte Carlo (UppASD) the cooled state orders at 15 K, against 128 K in mean field. Since that state isn't the collinear order that was calculated, neither of its temperatures is given as a value. In one direction its order has next to no stiffness, since its layers or chains are hardly coupled or since couplings cancel, and a lone layer or chain of such spins never quite orders. So the Monte Carlo's figure is only an estimate: the temperature at which the order spreads across the finite sample that was simulated, or across one of its layers. Whether and where the real crystal orders would depend on its anisotropy and on quantum fluctuations, which are left out.", "The remaining notes are on the crystal's structure and ground state.", "The magnetic order is undecided, since the lowest states are too close to rank with confidence.", "The gap depends on the order: in r²SCAN and on the same k-points, another state, with opposed spins and no net moment, has a gap that is 0.12 eV wider.", "Calculated moments can open a gap as narrow as this crystal's in one that is really a metal, as r²SCAN's do in TaSe₂, though a real gap may also be wider."]}, "run_times": {"this_property": ["r²SCAN single point, 10 runs (spin-polarised): from 9 s (15 atoms, 4×4×4 k-mesh) to 44 s (30 atoms, 36 k-points) on 16 vCPUs (Intel Xeon), summing to 5.1 min.", "r²SCAN single point (15 atoms, 4×4×4 k-mesh, spin-polarised): 34 s on 4 vCPUs (Intel Xeon).", "UppASD, classical Heisenberg Monte Carlo temperature scan with the model's ground state (3 spins and 21 couplings per cell, supercells of some thousands of spins): 70 s on 16 vCPUs (AMD EPYC).", "Together these used 1.7 vCPU-hours."]}}